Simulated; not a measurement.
{"formula": "LaTe0.733Bi0.267", "space_group": "Fm-3m", "property": "random alloy", "of": {"alloy": "LaTe1-xBix", "x": 0.267}, "method": {"name": "r²SCAN+rVV10 on a special quasirandom cell of 60 atoms, at 0 K and without the entropy of mixing", "program": "The DFT code, and icet 4.0 for the arrangement", "known_error": "We have no test on such alloys, and in our tests on eight alloys of two metals, the mixing energy missed the measured or fitted one by 17 meV per atom on average, and by 48 in Cu–Au."}, "notes": ["Neither end member was found to have moments, and the cell was calculated without spin.", "The distances are means over each shared site's 6 nearest atoms.", "The formation energy is relative to double hcp La, rhombohedral Bi and trigonal Te."], "caution": "Some of these results are doubtful; see the notes after them.", "values": {"mixing_energy_meV_per_atom": -12.1, "interaction_parameter_eV_per_shared_site": -0.124, "formation_energy_eV_per_atom": -1.711, "density_g_per_cm3": 6.95, "volume_Å3_per_atom": 34.42, "volume_above_vegards_law_percent": 0.0, "mean_nearest_neighbour_distances_Å": {"La–Te": 3.25, "La–Bi": 3.26}}, "structure": {"cell": {"a": 6.506}, "sites": [["La", "4a", 0, 0, 0], [{"Te": 0.733, "Bi": 0.267}, "4b", 0.5, 0.5, 0.5]], "relaxed_in": "r²SCAN+rVV10", "starting_structure": "one between the relaxed LaTe and LaBi, both begun in the structure of LaTe, which is a measured one from the Crystallography Open Database"}, "ground_state": {"method": "r²SCAN+rVV10", "program": "dft", "energy_above_hull_meV_per_atom": 1}, "notes_on_the_results": {"notes": ["By a learned potential, LaTe would distort in this structure and gain 3 meV per atom. Its energy and volume leave that out, while the alloy's cell was free to distort, so the mixing energy may be too low, and the departure from Vegard's law may be the distortion's.", "Among measured and predicted phases the hull is of La2BiTe (I4_1/amd) and LaTe (Fm-3m), and lies 13 meV per atom below the end members in this structure, from which the mixing energy is taken.", "The mixing energy takes the end members on the cell's own k-points, and would be −12.0 meV per atom with them on their usual meshes. In our tests on small cells of metals, the k-points left errors of up to 4 meV per atom in the mixing energy.", "The structure is the supercell's average, in LaTe's symmetry, and the atoms lie up to 0.03 Å from its sites. A learned potential took the relaxation's first steps, and DFT finished it."]}, "run_times": {"this_property": ["r²SCAN+rVV10 single point, 8 runs: from 4 s (2 atoms, 5×5×5 k-mesh, spin-polarised) to 9 s (4 atoms, 512 k-points, spin-polarised, light settings) on 4 vCPUs (Intel Xeon), summing to 44 s.", "r²SCAN+rVV10 relaxation, 3 runs (2 atoms): from 9 s to 11 s (both of those: 11×11×11 k-mesh, spin-polarised, 4 steps) on 4 vCPUs (Intel Xeon), summing to 29 s.", "r²SCAN+rVV10 single point with band energies (2 atoms, 9×9×9 k-mesh, bands at 132 k-points): 5 s on 4 vCPUs (Intel Xeon).", "r²SCAN+rVV10 single point with density of states (2 atoms, 13×13×13 k-mesh): 6 s on 4 vCPUs (Intel Xeon).", "r²SCAN+rVV10+SOC single point with density of states (2 atoms, 13×13×13 k-mesh): 5 s on 16 vCPUs (Intel Xeon).", "The learned potential PET-MAD, first guess at the structure, which DFT may not use (2 atoms): 7 s on 4 vCPUs (AMD EPYC).", "r²SCAN+rVV10 single point, 4 runs (2 atoms): from 2 s (5×5×5 k-mesh, spin-polarised) to 4 s (9×9×9 k-mesh, spin-polarised, light settings) on 4 vCPUs (AMD EPYC), summing to 11 s.", "r²SCAN+rVV10 single point, 3 runs: from 8 s (2 atoms, 1,800 k-points) to 6.6 min (60 atoms, 60 k-points) on 16 vCPUs, summing to 6.9 min.", "r²SCAN+rVV10 relaxation, 2 runs (2 atoms): 4 s (11×11×11 k-mesh, 5 steps) and 4 s (14×14×14 k-mesh, 2 steps) on 4 vCPUs (AMD EPYC).", "r²SCAN+rVV10 relaxation (60 atoms, 3×3×3 k-mesh, 4 steps): 2.8 min on 16 vCPUs (AMD EPYC).", "r²SCAN+rVV10 single point with band energies, 3 runs (2 atoms, 9×9×9 k-mesh): from 3 s (bands at 5 k-points) to 4 s (bands at 332 k-points) on 4 vCPUs (AMD EPYC), summing to 11 s.", "The learned potential PET-MAD, relaxations of the shaken end members, with the choice of their supercell (60 atoms): 51 s on 4 vCPUs (AMD EPYC).", "icet and the learned potential PET-MAD, search for a special quasirandom structure, and its relaxation to start DFT from (60 atoms): 42 s on 4 vCPUs (AMD EPYC).", "Together these used 2.9 vCPU-hours.", "Of these, the runs added for a random alloy's supercell (methods run: r²SCAN+rVV10, a learned potential) used 2.8 vCPU-hours.", "A calculation may also rest on runs that weren't added for it.", "Its runs, timed or not, include those on its pure end members."]}}